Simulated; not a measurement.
{"series": "Responses to fields and strains: Al0.75Sc0.25N with 3n Hf on cation sites and n cation vacancies, in a cell of 48 formula units, stress-free", "what_changes": "the number n", "about": "These values are gathered from the members' own records, and the series may have further members that aren't given here. A pair of members is compared in the methods that have both. The methods disagree on it if two put it in opposite orders, each by more than any stated margin, and it's otherwise too close to tell if one is within that margin. Signs are counted likewise. A percentage is null where the mean size is within the margin. Agreement between methods doesn't show that they're right.", "quantities": [{"quantity": "the wurtzite phase's static permittivity along c", "methods_and_checks": ["DFT, for one domain at 0 K, from structures that the learned potential PET-MAD proposed. Each functional has its own relaxations. Against measurements, the static permittivity of stress-free cells in r²SCAN+rVV10 had errors of −35 to +15% (9 values) in AlN and its alloys."], "members": [{"member": "n = 0 (Al36Sc12N48)", "r²SCAN+rVV10": 11.97, "r²SCAN": 11.98, "PBEsol": 12.8, "LDA": 12.58, "HSE06": 11.86}, {"member": "n = 1 (Al32Sc12Hf3N48)", "r²SCAN+rVV10": 14.9, "r²SCAN": 14.98, "PBEsol": 16.12, "LDA": 15.78, "HSE06": 14.77}, {"member": "n = 2 (Al28Sc12Hf6N48)", "r²SCAN+rVV10": 17.15, "r²SCAN": 17.25, "PBEsol": 18.93, "LDA": 18.65, "HSE06": 17.03}, {"member": "n = 3 (Al24Sc12Hf9N48)", "r²SCAN+rVV10": 30.51, "r²SCAN": 29.75, "HSE06": 29.99}], "agreement": {"margin": 0.05, "all methods": {"on_each_member's_sign": {"agree": 4, "disagree": 0}, "on_each_pair's_order": {"agree": 6, "disagree": 0}}, "r²SCAN against r²SCAN+rVV10": {"on_each_member's_sign": {"agree": 4, "disagree": 0}, "on_each_pair's_order": {"agree": 6, "disagree": 0}, "mean_difference": -0.143, "mean_absolute_difference_as_percent_of_the_mean_size": 1.3, "mean_absolute_difference_in_changes_between_members_as_percent_of_their_mean_size": 4.6}, "HSE06 against r²SCAN+rVV10": {"on_each_member's_sign": {"agree": 4, "disagree": 0}, "on_each_pair's_order": {"agree": 6, "disagree": 0}, "mean_difference": -0.22, "mean_absolute_difference_as_percent_of_the_mean_size": 1.2, "mean_absolute_difference_in_changes_between_members_as_percent_of_their_mean_size": 2.1}, "PBEsol against r²SCAN+rVV10": {"on_each_member's_sign": {"agree": 3, "disagree": 0}, "on_each_pair's_order": {"agree": 3, "disagree": 0}, "mean_difference": 1.28, "mean_absolute_difference_as_percent_of_the_mean_size": 8.7, "mean_absolute_difference_in_changes_between_members_as_percent_of_their_mean_size": 18.3}, "LDA against r²SCAN+rVV10": {"on_each_member's_sign": {"agree": 3, "disagree": 0}, "on_each_pair's_order": {"agree": 3, "disagree": 0}, "mean_difference": 0.997, "mean_absolute_difference_as_percent_of_the_mean_size": 6.8, "mean_absolute_difference_in_changes_between_members_as_percent_of_their_mean_size": 17.2}}}, {"quantity": "the wurtzite phase's e33, in C/m²", "methods_and_checks": ["DFT, for one domain at 0 K, from structures that the learned potential PET-MAD proposed. Each functional has its own relaxations. Against measurements, the constants e of stress-free cells in r²SCAN+rVV10 had errors of −13 to +24% (14 values) in AlN and its alloys."], "members": [{"member": "n = 0 (Al36Sc12N48)", "r²SCAN+rVV10": 2.25, "r²SCAN": 2.17, "PBEsol": 2.36, "LDA": 2.49, "HSE06": 2.27}, {"member": "n = 1 (Al32Sc12Hf3N48)", "r²SCAN+rVV10": 2.72, "r²SCAN": 2.66, "PBEsol": 2.93, "LDA": 3.03, "HSE06": 2.77}, {"member": "n = 2 (Al28Sc12Hf6N48)", "r²SCAN+rVV10": 3.09, "r²SCAN": 3.02, "PBEsol": 3.43, "LDA": 3.58, "HSE06": 3.12}, {"member": "n = 3 (Al24Sc12Hf9N48)", "r²SCAN+rVV10": 4.3, "r²SCAN": 3.99, "HSE06": 4.31}], "agreement": {"margin": 0.015, "all methods": {"on_each_member's_sign": {"agree": 4, "disagree": 0}, "on_each_pair's_order": {"agree": 6, "disagree": 0}}, "r²SCAN against r²SCAN+rVV10": {"on_each_member's_sign": {"agree": 4, "disagree": 0}, "on_each_pair's_order": {"agree": 6, "disagree": 0}, "mean_difference": -0.13, "mean_absolute_difference_as_percent_of_the_mean_size": 4.2, "mean_absolute_difference_in_changes_between_members_as_percent_of_their_mean_size": 11.7}, "HSE06 against r²SCAN+rVV10": {"on_each_member's_sign": {"agree": 4, "disagree": 0}, "on_each_pair's_order": {"agree": 6, "disagree": 0}, "mean_difference": 0.0275, "mean_absolute_difference_as_percent_of_the_mean_size": 0.9, "mean_absolute_difference_in_changes_between_members_as_percent_of_their_mean_size": 2.0}, "PBEsol against r²SCAN+rVV10": {"on_each_member's_sign": {"agree": 3, "disagree": 0}, "on_each_pair's_order": {"agree": 3, "disagree": 0}, "mean_difference": 0.22, "mean_absolute_difference_as_percent_of_the_mean_size": 8.2, "mean_absolute_difference_in_changes_between_members_as_percent_of_their_mean_size": 27.4}, "LDA against r²SCAN+rVV10": {"on_each_member's_sign": {"agree": 3, "disagree": 0}, "on_each_pair's_order": {"agree": 3, "disagree": 0}, "mean_difference": 0.347, "mean_absolute_difference_as_percent_of_the_mean_size": 12.9, "mean_absolute_difference_in_changes_between_members_as_percent_of_their_mean_size": 29.8}}}, {"quantity": "the wurtzite phase's d33 with its plane clamped, in pm/V", "methods_and_checks": ["DFT, for one domain at 0 K, from structures that the learned potential PET-MAD proposed. Each functional has its own relaxations. Against measurements, the constants d of stress-free cells in r²SCAN+rVV10 had errors of −22 to +28% (9 values) in AlN and its alloys."], "members": [{"member": "n = 0 (Al36Sc12N48)", "r²SCAN+rVV10": 9.06, "r²SCAN": 8.66, "PBEsol": 10.55, "LDA": 10.84, "HSE06": 9.2}, {"member": "n = 1 (Al32Sc12Hf3N48)", "r²SCAN+rVV10": 12.39, "r²SCAN": 12.17, "PBEsol": 15.23, "LDA": 15.16, "HSE06": 12.9}, {"member": "n = 2 (Al28Sc12Hf6N48)", "r²SCAN+rVV10": 15.98, "r²SCAN": 15.6, "PBEsol": 20.75, "LDA": 20.95, "HSE06": 16.44}, {"member": "n = 3 (Al24Sc12Hf9N48)", "r²SCAN+rVV10": 27.21, "r²SCAN": 24.3, "HSE06": 27.58}], "agreement": {"margin": 0.05, "all methods": {"on_each_member's_sign": {"agree": 4, "disagree": 0}, "on_each_pair's_order": {"agree": 6, "disagree": 0}}, "r²SCAN against r²SCAN+rVV10": {"on_each_member's_sign": {"agree": 4, "disagree": 0}, "on_each_pair's_order": {"agree": 6, "disagree": 0}, "mean_difference": -0.978, "mean_absolute_difference_as_percent_of_the_mean_size": 6.0, "mean_absolute_difference_in_changes_between_members_as_percent_of_their_mean_size": 13.9}, "HSE06 against r²SCAN+rVV10": {"on_each_member's_sign": {"agree": 4, "disagree": 0}, "on_each_pair's_order": {"agree": 6, "disagree": 0}, "mean_difference": 0.37, "mean_absolute_difference_as_percent_of_the_mean_size": 2.3, "mean_absolute_difference_in_changes_between_members_as_percent_of_their_mean_size": 2.1}, "PBEsol against r²SCAN+rVV10": {"on_each_member's_sign": {"agree": 3, "disagree": 0}, "on_each_pair's_order": {"agree": 3, "disagree": 0}, "mean_difference": 3.03, "mean_absolute_difference_as_percent_of_the_mean_size": 24.3, "mean_absolute_difference_in_changes_between_members_as_percent_of_their_mean_size": 47.4}, "LDA against r²SCAN+rVV10": {"on_each_member's_sign": {"agree": 3, "disagree": 0}, "on_each_pair's_order": {"agree": 3, "disagree": 0}, "mean_difference": 3.17, "mean_absolute_difference_as_percent_of_the_mean_size": 25.4, "mean_absolute_difference_in_changes_between_members_as_percent_of_their_mean_size": 46.1}}}, {"quantity": "the wurtzite phase's thickness coupling kt², in %", "methods_and_checks": ["DFT, for one domain at 0 K, from structures that the learned potential PET-MAD proposed. Each functional has its own relaxations. Against measurements, the coupling of stress-free cells in r²SCAN+rVV10 had errors of −4 to +94% (7 values) in AlN and its alloys."], "members": [{"member": "n = 0 (Al36Sc12N48)", "r²SCAN+rVV10": 16.1, "r²SCAN": 15.0, "PBEsol": 18.0, "LDA": 19.5, "HSE06": 16.6}, {"member": "n = 1 (Al32Sc12Hf3N48)", "r²SCAN+rVV10": 20.3, "r²SCAN": 19.6, "PBEsol": 23.8, "LDA": 24.7, "HSE06": 21.4}, {"member": "n = 2 (Al28Sc12Hf6N48)", "r²SCAN+rVV10": 24.5, "r²SCAN": 23.6, "PBEsol": 29.8, "LDA": 31.2, "HSE06": 25.4}, {"member": "n = 3 (Al24Sc12Hf9N48)", "r²SCAN+rVV10": 30.2, "r²SCAN": 26.9, "HSE06": 30.9}], "agreement": {"margin": 0.15, "all methods": {"on_each_member's_sign": {"agree": 4, "disagree": 0}, "on_each_pair's_order": {"agree": 6, "disagree": 0}}, "r²SCAN against r²SCAN+rVV10": {"on_each_member's_sign": {"agree": 4, "disagree": 0}, "on_each_pair's_order": {"agree": 6, "disagree": 0}, "mean_difference": -1.5, "mean_absolute_difference_as_percent_of_the_mean_size": 6.6, "mean_absolute_difference_in_changes_between_members_as_percent_of_their_mean_size": 17.2}, "HSE06 against r²SCAN+rVV10": {"on_each_member's_sign": {"agree": 4, "disagree": 0}, "on_each_pair's_order": {"agree": 6, "disagree": 0}, "mean_difference": 0.8, "mean_absolute_difference_as_percent_of_the_mean_size": 3.5, "mean_absolute_difference_in_changes_between_members_as_percent_of_their_mean_size": 4.3}, "PBEsol against r²SCAN+rVV10": {"on_each_member's_sign": {"agree": 3, "disagree": 0}, "on_each_pair's_order": {"agree": 3, "disagree": 0}, "mean_difference": 3.57, "mean_absolute_difference_as_percent_of_the_mean_size": 17.6, "mean_absolute_difference_in_changes_between_members_as_percent_of_their_mean_size": 40.5}, "LDA against r²SCAN+rVV10": {"on_each_member's_sign": {"agree": 3, "disagree": 0}, "on_each_pair's_order": {"agree": 3, "disagree": 0}, "mean_difference": 4.83, "mean_absolute_difference_as_percent_of_the_mean_size": 23.8, "mean_absolute_difference_in_changes_between_members_as_percent_of_their_mean_size": 39.3}}}, {"quantity": "the wurtzite phase's C33, in GPa", "methods_and_checks": ["DFT, for one domain at 0 K, from structures that the learned potential PET-MAD proposed. Each functional has its own relaxations. Against measurements, the stiffness of stress-free cells in r²SCAN+rVV10 had errors of −16 to +14% (19 values) in AlN and its alloys."], "members": [{"member": "n = 0 (Al36Sc12N48)", "r²SCAN+rVV10": 248.0, "r²SCAN": 251.0, "PBEsol": 224.0, "LDA": 230.0, "HSE06": 246.0}, {"member": "n = 1 (Al32Sc12Hf3N48)", "r²SCAN+rVV10": 219.0, "r²SCAN": 219.0, "PBEsol": 192.0, "LDA": 200.0, "HSE06": 214.0}, {"member": "n = 2 (Al28Sc12Hf6N48)", "r²SCAN+rVV10": 194.0, "r²SCAN": 194.0, "PBEsol": 165.0, "LDA": 171.0, "HSE06": 190.0}, {"member": "n = 3 (Al24Sc12Hf9N48)", "r²SCAN+rVV10": 158.0, "r²SCAN": 164.0, "HSE06": 156.0}], "agreement": {"margin": 1.5, "all methods": {"on_each_member's_sign": {"agree": 4, "disagree": 0}, "on_each_pair's_order": {"agree": 6, "disagree": 0}}, "r²SCAN against r²SCAN+rVV10": {"on_each_member's_sign": {"agree": 4, "disagree": 0}, "on_each_pair's_order": {"agree": 6, "disagree": 0}, "mean_difference": 2.25, "mean_absolute_difference_as_percent_of_the_mean_size": 1.1, "mean_absolute_difference_in_changes_between_members_as_percent_of_their_mean_size": 7.1}, "HSE06 against r²SCAN+rVV10": {"on_each_member's_sign": {"agree": 4, "disagree": 0}, "on_each_pair's_order": {"agree": 6, "disagree": 0}, "mean_difference": -3.25, "mean_absolute_difference_as_percent_of_the_mean_size": 1.6, "mean_absolute_difference_in_changes_between_members_as_percent_of_their_mean_size": 3.7}, "PBEsol against r²SCAN+rVV10": {"on_each_member's_sign": {"agree": 3, "disagree": 0}, "on_each_pair's_order": {"agree": 3, "disagree": 0}, "mean_difference": -26.7, "mean_absolute_difference_as_percent_of_the_mean_size": 12.1, "mean_absolute_difference_in_changes_between_members_as_percent_of_their_mean_size": 9.3}, "LDA against r²SCAN+rVV10": {"on_each_member's_sign": {"agree": 3, "disagree": 0}, "on_each_pair's_order": {"agree": 3, "disagree": 0}, "mean_difference": -20.0, "mean_absolute_difference_as_percent_of_the_mean_size": 9.1, "mean_absolute_difference_in_changes_between_members_as_percent_of_their_mean_size": 9.3}}}]}